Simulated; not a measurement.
{"formula": "NaLiTiS3", "space_group": "P2_1/m", "property": "electric field gradients and quadrupole couplings", "method": {"name": "r²SCAN", "program": "dft", "known_error": "In our tests on 74 crystals, 83 quadrupole couplings of various elements lay typically 10% from the measured ones, and within 25% four times in five, though small ones can be far off."}, "notes": ["The gradients are for atoms at rest. Vzz is the tensor's principal value of largest size. A coupling is the size of eQVzz/h, for the isotope's tabulated quadrupole moment Q (Stone, IAEA, INDC(NDS)-0833, 2021). A site's number counts its element's sites in the structure's order."], "caution": "Some of these results are doubtful; see the notes after them.", "values": {"sites": {"Na": {"Vzz_1e21_V_per_m2": -0.54, "asymmetry": 0.2, "Vzz_axis": "at 45° to its shortest bond (to S)", "isotope": "23Na", "quadrupole_coupling_size_MHz": 1.35, "highest_NQR_line_MHz": 0.682}, "Li": {"Vzz_1e21_V_per_m2": 0.053, "asymmetry": 0.11, "isotope": "7Li", "quadrupole_coupling_size_MHz": 0.051, "highest_NQR_line_MHz": 0.026}, "Ti": {"Vzz_1e21_V_per_m2": -0.82, "asymmetry": 0.24, "isotope": "49Ti", "quadrupole_coupling_size_MHz": 4.9, "highest_NQR_line_MHz": 1.04}, "S1": {"Vzz_1e21_V_per_m2": 0.75, "asymmetry": 0.49, "isotope": "33S", "quadrupole_coupling_size_MHz": 1.26, "highest_NQR_line_MHz": 0.656}, "S2": {"Vzz_1e21_V_per_m2": -4.06, "asymmetry": 0.37, "isotope": "33S", "quadrupole_coupling_size_MHz": 6.81, "highest_NQR_line_MHz": 3.49}, "S3": {"Vzz_1e21_V_per_m2": -1.91, "asymmetry": 0.8, "isotope": "33S", "quadrupole_coupling_size_MHz": 3.2, "highest_NQR_line_MHz": 1.76}}}, "structure": {"cell": {"a": 6.896, "b": 3.554, "c": 9.013, "beta": 89.34}, "sites": [["Na", "2e", 0.075, 0.25, 0.334], ["Li", "2e", 0.7121, 0.25, 0.0143], ["Ti", "2e", 0.3992, 0.25, 0.6861], ["S", "2e", 0.1356, 0.25, 0.834], ["S", "2e", 0.4253, 0.25, 0.1845], ["S", "2e", 0.7059, 0.25, 0.4861]], "relaxed_in": "r²SCAN", "starting_structure": "a calculated one from the Alexandria database"}, "ground_state": {"method": "r²SCAN", "program": "dft", "energy_above_hull_meV_per_atom": 17, "magnetic_order": "none"}, "notes_on_the_results": {"notes": ["Where the asymmetry is near 1, Vzz's sign and axis say little.", "The remaining notes are on the crystal's structure and ground state.", "At its size, the gap in r²SCAN is typically 20 to 40% too narrow, by our tests, and can be under half the real one."]}, "run_times": {"this_property": ["r²SCAN single point with electric field gradients (12 atoms, 168 k-points): 20 s on 4 vCPUs (Intel Xeon)."]}}